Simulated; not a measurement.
{"title": "On bare monoclinic ZrO₂(-111), one Zr atom takes 1 HCOO", "sort": "removal by an acid", "process": "A model of a step in thermal atomic layer etching. Materials and reagents are varied systematically, so this pair needn't be a known or workable etch.", "surface": "bare monoclinic ZrO₂(-111). The reacting atom is one of the top Zr atoms, chosen for its low coordination. It starts with 6 O as neighbours.", "notation": "Each energy is that of its equation's right side less the left, so it's negative where energy is released. What isn't in square brackets is a gas.", "series": [{"series": "On oxides, a metal atom takes 1 HCOO", "what_changes": "the surface", "here": "bare monoclinic ZrO₂(-111)"}, {"series": "On bare monoclinic ZrO₂(-111), one Zr atom takes 1 of an anionic ligand", "what_changes": "the ligand", "here": "HCOO"}, {"series": "On bare monoclinic ZrO₂(-111), one Zr atom takes one HCOO after another", "what_changes": "their number", "here": 1}], "method": {"slab": "The slab was cut from the bulk crystal, with 3 trilayers, of which the lowest is held. Its back is bare and relaxed. For this record DFT relaxed all but the 36 held atoms of the slab's 108 (Zr₃₆O₇₂), in a periodic cell of 11.97 by 12.18 Å at 114° (1.33 nm²) that is 27.5 Å high.", "dft": "Plane-wave PAW DFT in our DFT code, with a cutoff of 570 eV (around which the plane waves fade out), the Γ point alone, Gaussian smearing of 0.02 eV and a dipole correction. Each gas is one molecule in a box, at the same cutoff. Structures were converged on r²SCAN+rVV10's own forces, to 0.03 eV/Å unless a doubt says otherwise, by our optimiser, in which a learned potential only chooses the next point. Each energy is then a single point with a search for lower electronic states, magnetic ones included. The values in HSE06-D3(BJ), rev-vdW-DF2, RPBE and ωB97M-V are such single points on r²SCAN+rVV10's structures, and not those methods' own minima or saddles. RPBE has no dispersion term, so can put a state that dispersion binds, as it does a large adsorbed molecule, far too high.", "search": "Each changed surface was searched with the potential PET-MAD-S 1.6, learned from r²SCAN without spin, with D3(BJ) added, in 432 relaxations from random starts, short hot dynamics, ligands placed anew, hops of anions and hops of protons. Only forms in which every ligand is whole and bonded to the reacting atom, and no other metal atom has moved by over 1.6 Å, were counted. Those counts include a deeper search, from new starts and with more moves of anions, for the surface with 1 HCOO on its Zr atom and 1 H on its O atoms. Molecules' shapes and spins were searched with the learned potential OrbMol-v2. DFT relaxed the lowest one or few of each, and its own lowest is given. A lower form may exist."}, "known_errors": ["This sort missed our check against whether acetylacetone etches oxide powders continuously, a little or not at all, which tests only an order. Over 9 cases, the energy of an atom's whole removal from one flat face in r²SCAN+rVV10 put 7 of 20 like pairs (35%) in the measured order, where the mark was 75% and chance gives 50%. So these energies alone don't tell which oxides an acid etches. No other acid was tested. Split afterwards, 4 of 6 pairs of one valence were right, but only 3 of the other 14. The likely reason is that these energies lack the entropy of the gas that is used up, and so favour a metal that takes more ligands.", "A search with twice the effort and another seed led DFT to a form of one of the changed surfaces over 0.1 eV lower in 11 of 46 repeated cases (by up to 1.33 eV). Those repeats were made without any deeper search. On halides, slabs with 1.5 to 2.1 times the atoms changed 12 cases' energies by 0.076 eV on average (2.1% of their mean size), and by at most 0.22. VASP, on the same structures and where it found the same total moments, changed 26 cases' energies by 0.035 eV on average (1.3% of their mean size), and by at most 0.18. A finer k-mesh changed 24 cases' energies by 0.007 eV on average (0.2% of their mean size), and by at most 0.08.", "With two or more ligands on the atom, one search alone can miss a far lower form. ", "Molecules and crystals passed our check of the changes between like cases, against measured or tabulated enthalpies, which include the vibrations that these energies lack. r²SCAN+rVV10's mean errors, with their shares of the enthalpies' mean size, were 0.17 eV (5%) for 19 sublimations of halides, 0.10 eV (9%) for 13 gaseous dimers and adducts, 0.31 eV (33%) for 9 gas reactions that each exchange two to four F for Cl (half of it from InF₃ alone) and 0.33 eV (35%) for 4 reactions that form gaseous acetylacetonates. In the first two groups its values mostly lie above the enthalpies. On r²SCAN+rVV10's structures the four shares were 4, 8, 50 and 52% in HSE06-D3(BJ); 11, 10, 39 and 46% in rev-vdW-DF2; 43, 42, 41 and 53% in RPBE; 4, 5, 35 and 24% in ωB97M-V.", "Energies are electronic ones, extrapolated to no smearing, with no zero-point, thermal or entropy terms and no spin–orbit coupling. They hold for this slab and coverage, and the slab's size wasn't varied for this case.", "These are differences between minima. No barrier was calculated, nor any decomposition of the ligands, and each gas is the one written molecule, though some would condense or form larger ones."], "values": [{"quantity": "energy to take up the last ligand from its acid", "definition": "[the starting surface] + HCOOH → [the surface with 1 HCOO on its Zr atom and 1 H on its O atoms]", "eV": {"r²SCAN+rVV10": -2.76, "HSE06-D3(BJ)": -2.69, "rev-vdW-DF2": -2.41, "RPBE": -1.47, "ωB97M-V": -2.87}, "agreement": "The 4 methods with dispersion agree on the sign, and span 0.46 eV, or 17% of r²SCAN+rVV10's value. RPBE, without dispersion, has the same sign as r²SCAN+rVV10."}], "states": {"about": "All of these are r²SCAN+rVV10's, unless a key names another method. An atom's number is its place in the cell, and a bonded neighbour is any atom within about 1.3 times the sum of the covalent radii. A slab's gap and edges are those of the whole thin slab at its k-points, surface states and underside included, so they aren't the material's own. The dipole is the whole cell's, and is positive where its positive end is on top. Numbers differ from state to state. Positions are those of the reacting atom, its ligands and their bonded neighbours, or of the atoms around a vacancy, with the vacuum along +z.", "each": [{"state": "the starting surface", "formula": "Zr₃₆O₇₂", "bonded_neighbours_Å": {"Zr99": "O106 1.98, O75 2.00, O96 2.13, O78 2.26, O105 2.27, O102 2.28"}, "bonds_that_tie_it_to_the_surface_Å": {"Zr99": [1.98, 2.0, 2.13, 2.26, 2.27, 2.28]}, "bader_charges_e": {"Zr99": 2.65}, "gap_eV": {"r²SCAN+rVV10": 4.17, "HSE06-D3(BJ)": 5.26}, "band_edges_from_the_vacuum_eV": {"r²SCAN+rVV10": {"highest_filled": -6.88, "lowest_empty": -2.71}, "HSE06-D3(BJ)": {"highest_filled": -7.57, "lowest_empty": -2.31}}, "dipole_e_Å": 0.0, "positions_Å": "O75 -0.26 2.79 12.31; O78 -3.07 3.64 12.66; O96 0.11 5.24 13.88; Zr99 -1.19 3.55 13.91; O102 -2.42 1.66 14.27; O105 -2.34 5.45 14.36; O106 0.34 2.67 14.81"}, {"state": "the surface with 1 HCOO on its Zr atom and 1 H on its O atoms", "formula": "Zr₃₆CH₂O₇₄", "other_starts_relaxed_by_dft_lie_higher_by_eV": [0.19, 0.22], "bonded_neighbours_Å": {"Zr99": "O75 2.09, O96 2.11, O78 2.15, O106 2.19, O105 2.21, O109 2.23, O102 2.28", "H113": "O106 0.96"}, "bonds_that_tie_it_to_the_surface_Å": {"Zr99": [2.09, 2.11, 2.15, 2.19, 2.21, 2.28]}, "ligands'_bonds_to_metal_atoms_Å": ["HCOO: O109–Zr99 2.23, O111–Zr89 2.21"], "rise_from_its_starting_place_Å": 0.05, "bader_charges_e": {"Zr99": 2.72, "O109": -1.26, "O111": -1.29, "sum over the ligands": -0.75}, "gap_eV": {"r²SCAN+rVV10": 4.16, "HSE06-D3(BJ)": 5.25}, "band_edges_from_the_vacuum_eV": {"r²SCAN+rVV10": {"highest_filled": -6.53, "lowest_empty": -2.37}, "HSE06-D3(BJ)": {"highest_filled": -7.21, "lowest_empty": -1.97}}, "dipole_e_Å": 0.26, "positions_Å": "O75 -0.22 2.74 12.38; O78 -3.02 3.64 12.71; Zr89 -4.26 2.08 13.50; O96 0.10 5.21 13.87; Zr99 -1.27 3.62 13.96; O102 -2.24 1.55 14.11; O105 -2.34 5.52 14.30; O106 0.49 2.71 14.89; O109 -1.96 3.43 16.07; C110 -3.15 3.17 16.35; O111 -4.08 2.95 15.52; H112 -3.43 3.14 17.41; H113 0.37 2.25 15.73"}, {"state": "HCOOH", "formula": "CH₂O₂", "bonded_neighbours_Å": {"H1": "O2 0.97"}, "bader_charges_e": {"H1": 0.59, "O4": -1.21}}]}, "run_times": ["r²SCAN+rVV10 relaxation in our DFT code, with the learned potential PET-MAD choosing the steps, 4 runs (108 to 113 atoms): 32 to 48 s each on 16 vCPUs (AMD EPYC).", "r²SCAN+rVV10 single point in our DFT code, with a search for lower electronic states, 4 runs (108 to 113 atoms): 66 to 118 s each on 16 vCPUs (AMD EPYC).", "search for low forms with the learned potential PET-MAD and D3(BJ), 3 runs (111 to 113 atoms): 1,019 to 2,020 s each on 16 vCPUs (AMD EPYC, Intel Xeon).", "search for low forms with the learned potential PET-MAD and D3(BJ), 2 runs (108 to 111 atoms): 1,792 to 2,085 s each on 32 vCPUs (AMD EPYC, Intel Xeon).", "rev-vdW-DF2 single point in our DFT code, with a search for lower electronic states, 2 runs (108 to 113 atoms): 32 to 42 s each on 16 vCPUs (AMD EPYC).", "RPBE single point in our DFT code, with a search for lower electronic states, 2 runs (108 to 113 atoms): 24 to 30 s each on 16 vCPUs (AMD EPYC).", "HSE06-D3(BJ) single point in our DFT code, with a search for lower electronic states, 2 runs (108 to 113 atoms): 20 to 23 s each on one H200.", "ωB97M-V single point in our DFT code, with a search for lower electronic states, 2 runs (108 to 113 atoms): 36 to 50 s each on one H200.", "search for a molecule's low forms with the learned potential OrbMol-v2 (5 atoms): 11 s on 8 vCPUs (AMD EPYC).", "r²SCAN+rVV10 relaxation of a molecule in our DFT code, with the learned potential OrbMol-v2 choosing the steps (5 atoms): 16 s on 16 vCPUs (AMD EPYC).", "r²SCAN+rVV10 single point of a molecule in our DFT code, with a search for lower electronic states (5 atoms): 40 s on 8 vCPUs (AMD EPYC).", "rev-vdW-DF2 single point of a molecule in our DFT code, with a search for lower electronic states (5 atoms): 21 s on 8 vCPUs (AMD EPYC).", "RPBE single point of a molecule in our DFT code, with a search for lower electronic states (5 atoms): 13 s on 8 vCPUs (AMD EPYC).", "HSE06-D3(BJ) single point of a molecule in our DFT code, with a search for lower electronic states (5 atoms): 28 s on 8 vCPUs (AMD EPYC).", "ωB97M-V single point of a molecule in our DFT code, with a search for lower electronic states (5 atoms): 72 s on 8 vCPUs (AMD EPYC)."]}